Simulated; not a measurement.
{"material": "Ruddlesden–Popper Ba₂HfO₄, as a (001) film at −2% biaxial strain", "wanted": "its permittivity, soft modes and gap, as a capacitor's dielectric", "series": ["Ruddlesden–Popper A₂HfO₄, as a (001) film at −2% biaxial strain: A changes", "Ruddlesden–Popper Ba₂MO₄, as a (001) film at −2% biaxial strain: M changes", "Ruddlesden–Popper Ba₂HfO₄, as a (001) film under biaxial strain: the strain changes", "Ruddlesden–Popper Baₙ₊₁HfₙO₃ₙ₊₁, as a (001) film at −2% biaxial strain: n changes"], "method": "Plane-wave PAW DFT in VASP 6.6.1 (a patched build, r10), at 0 K and without spin, in a neutral periodic cell, Ba₈Hf₄O₁₆. It has a cutoff of 600 eV, mostly the GW potentials, a correction for Pulay stress, and 8 k-points, moved a quarter of a step off Γ. The learned potential PET-MAD searched for distortions from 33 shaken starts, and PBEsol relaxed its lowest minimum. Each functional relaxed the atoms and the lattice itself, and went on downhill wherever a vibration at Γ was unstable, alone or with a strain, whose stiffness was taken from the learned potential. So only distortions with this cell's period were tried. The film is a bulk cell with no surfaces, which can stretch and shear out of its plane. Its strain is counted from the stress-free cell's lattice in the same functional, made tetragonal at its own volume, and is positive in tension. Force constants are by central differences: along all 81 directions in PBEsol, and along the soft and polar ones (18 in r²SCAN+rVV10 and 18 in the LDA) in the others, with PBEsol's between the rest. Optical permittivities and Born charges are by perturbation theory, which VASP doesn't have for meta-GGAs. So each permittivity that is labelled r²SCAN+rVV10 has that functional's structure and forces, but PBEsol's optical part and Born charges on that structure. For fields of 1 MV/cm, the atoms are relaxed at fixed strain under the field's forces on their zero-field Born charges, with the symmetry that the field leaves. Gaps are on a finer mesh through Γ. A hybrid's is for the r²SCAN+rVV10 structure, as PBEsol's gap there plus the hybrid's change from it on a coarse mesh. The dielectric-dependent hybrid is PBE0 with its share of exact exchange set to 1 over PBEsol's mean optical permittivity there.", "definitions": "Permittivities are relative and at fixed strain, for one domain with classical ions at 0 K, and have no part from moving walls, hopping defects or carriers. a, b and c are the conventional axes of the ideal Ruddlesden–Popper structure, as this cell deforms them. Where it shears them, values along a, b and c are along the three perpendicular directions that lie nearest to them. A mean is a third of the trace. A numerical range is for every force constant being 0.1 eV/Å² stiffer or softer, and a permittivity is given as over a value where a direction that carries a dipole is too flat to resolve. The permittivity between two fields is the change in electric displacement over the change in field, each applied to the relaxed cell. An axis's soft mode is the lowest transverse vibration that gives at least a tenth of the ions' permittivity along it, or else the one that gives most. Where several give about a tenth, a slight change in the forces can change which that is. Even with no strain, a film's plane can split equal vibrations, and so their share. A negative frequency is an imaginary one. A polar distortion is one that allows a polarisation which the ions on their ideal sites wouldn't, and may be only a dopant's off-centring. Shifts are from the nearest ideal sites, less the anions' mean shift. Their polarisation has no part from the electrons, and includes that of the atoms that move around a dopant or vacancy, which isn't ferroelectricity. Space groups hold within 0.012 Å, and coordinations are Hoppe's effective ones. A cell's framework is the bonds of the cations on Hf's sites, up to 1.3 times each one's mean length. The cell counts as its phase while it keeps most of the ideal framework's bonds, gains few others, and keeps roughly its shape, so it may be tilted, distorted, or rebuilt around a dopant.", "known_errors": ["Against measurements, where the first method is judged by marks that were set beforehand. In these checks alone, a cell with any polar distortion counts as having a 1/ε of 0, since none of the measured crystals is ferroelectric.", "1/ε of zirconates, hafnates, scandates and like perovskites at room temperature, in r²SCAN+rVV10, PBEsol and the LDA: 22 values are off by a mean 10%, 13% and 11%, or with signs −2.5%, −8% and −2.3% (mark 20%). That passes.", "1/ε between undoped oxides or their axes, in r²SCAN+rVV10, PBEsol and the LDA: 20 changes are off by 23%, 24% and 26% of their mean size (mark 50%); the sign is right in 20, 20 and 20 of 20 (mark 80%). That passes. Scored again afterwards, with each polar cell's own permittivity: 20 changes are off by 24%, 26% and 26% of their mean size; the sign is right in 20, 19 and 20 of 20.", "Anatase's soft mode under strain, with no measurement on strained rutile, in r²SCAN+rVV10, PBEsol and the LDA: 3 changes are off by 113%, 121% and 62% of their mean size (mark 50%); the sign is right in 3, 3 and 3 of 3 (mark 100%). That misses.", "The permittivity in a field has no check against measurements for such oxides.", "Undoped oxides' soft modes at room temperature, in r²SCAN+rVV10, PBEsol and the LDA: 11 values are off by a mean 17%, 27% and 15%, or with signs −14%, −27% and −9% (mark 15%). That misses.", "Lattice constants from rutile to RuO₂, IrO₂ and SnO₂, in r²SCAN+rVV10, PBEsol and the LDA: 6 changes are off by 10%, 17% and 16% of their mean size (mark 20%); the sign is right in 6, 6 and 6 of 6 (mark 100%). That passes.", "Undoped oxides' lattice constants at room temperature, in r²SCAN+rVV10, PBEsol and the LDA: 12 values are off by a mean 0.2%, 0.3% and 1.2%, or with signs −0.2%, −0.3% and −1.2% (mark 0.5%). That passes.", "Undoped oxides' optical permittivity, which for the first method is PBEsol's on its structure, in r²SCAN+rVV10, PBEsol and the LDA: 7 values are off by a mean 15%, 16% and 15%, or with signs 15%, 16% and 15% (mark 10%). That misses.", "Undoped oxides' gaps, mostly optical ones, in HSE06, the dielectric-dependent hybrid, r²SCAN+rVV10, PBEsol and the LDA: 18 values are off by a mean 8%, 6%, 29%, 42% and 40%, or with signs −2.6%, 3.0%, −29%, −42% and −40% (mark 10%); 11 changes are off by 38%, 20%, 38%, 48% and 43% of their mean size (mark 50%); the sign is right in 10, 11, 10, 9 and 10 of 11 (mark 80%). That passes.", "A ferroelectric cell's permittivity is that of one frozen domain. So a dopant or strain that makes it more polar can lower it here, and yet raise it at room temperature, by bringing the Curie point nearer. No such permittivity has a check against measurements.", "A finer k-mesh moved a soft mode's force constant by up to 0.1 eV/Å² in rutile, anatase and SrTiO₃, which is about 3% of a permittivity of 100, and 30% of one of 1,000. Equivalent axes can differ by as much. Four cases were repeated whole on finer meshes, which moved their gaps by under 1%.", "In the first 63 repeats in Quantum ESPRESSO, with other potentials, PBEsol's 1/ε differed by a median 3%. Soft crystals differed more: KTaO₃'s permittivity was about 330 here and 2,500 there, and BaO's 109 and 75.", "The learned potential slightly favours polar forms. Of the first 135 cells that were searched again from another seed, two ended lower, by 1 and 4 meV per formula unit. "], "static_permittivity_normal_to_the_film": {"r²SCAN+rVV10": 20.4, "PBEsol": 22.6, "LDA": 21.7}, "static_permittivity_along_a_b_c": {"r²SCAN+rVV10": [24.8, 24.8, 20.4], "PBEsol": [30.1, 30.1, 22.6], "LDA": [29.0, 29.0, 21.7]}, "mean_static_permittivity": {"r²SCAN+rVV10": 23.3, "PBEsol": 27.6, "LDA": 26.6}, "optical_permittivity_along_a_b_c": {"PBEsol on the r²SCAN+rVV10 structure": [4.45, 4.45, 4.5], "PBEsol": [4.45, 4.45, 4.52], "LDA": [4.47, 4.47, 4.54]}, "normal to the film": {"static_permittivity's_numerical_range": {"r²SCAN+rVV10": [20.2, 20.7], "PBEsol": [22.2, 23.0], "LDA": [21.4, 22.0]}, "permittivity_between_fields_of_±1_MV_per_cm": {"r²SCAN+rVV10": 20.3, "PBEsol": 22.6, "LDA": 21.7}, "polarisation_gained_in_each_field_uC_per_cm2": {"r²SCAN+rVV10": [1.71, 1.71], "PBEsol": [1.91, 1.91], "LDA": [1.83, 1.83]}, "energy_stored_in_each_field_J_per_cm3": {"r²SCAN+rVV10": [0.85, 0.85], "PBEsol": [0.97, 0.97], "LDA": [0.93, 0.93]}}, "soft_mode_along_a_b_c_per_cm": {"r²SCAN+rVV10": [119, 119, 143], "PBEsol": [110, 110, 137], "LDA": [115, 115, 144]}, "its_share_of_the_ions'_permittivity": {"r²SCAN+rVV10": [0.31, 0.31, 0.32], "PBEsol": [0.42, 0.42, 0.36], "LDA": [0.37, 0.37, 0.34]}, "the_cell's_lowest_and_highest_optical_vibration_per_cm": {"PBEsol": [37, 876]}, "gap_eV": {"r²SCAN+rVV10": 3.73, "PBEsol": 3.31, "LDA": 3.23, "HSE06": 4.81, "dielectric-dependent hybrid": 5.31}, "dielectric-dependent_hybrid's_share_of_exact_exchange": 0.224, "space_group": {"r²SCAN+rVV10": "I4/mmm", "PBEsol": "I4/mmm", "LDA": "I4/mmm"}, "a_b_c_A": {"r²SCAN+rVV10": [4.069, 4.069, 13.622], "PBEsol": [4.066, 4.066, 13.525], "LDA": [4.033, 4.033, 13.405]}, "angles_deg": {"r²SCAN+rVV10": [90.0, 90.0, 90.0], "PBEsol": [90.0, 90.0, 90.0], "LDA": [90.0, 90.0, 90.0]}, "volume_per_formula_unit_A3": {"r²SCAN+rVV10": 112.77, "PBEsol": 111.8, "LDA": 109.0}, "mean_polar_shift_of_Hf_along_a_b_c_A": {"r²SCAN+rVV10": [0.0, 0.0, 0.0], "PBEsol": [0.0, 0.0, 0.0], "LDA": [0.0, 0.0, 0.0]}, "mean_angle_at_the_anions_that_join_octahedra_deg": {"r²SCAN+rVV10": 180.0, "PBEsol": 180.0, "LDA": 180.0}, "as_a_film": {"normal_along_a_b_c": [0.0, 0.0, 1.0], "mean_stress_in_the_plane_GPa": {"r²SCAN+rVV10": -6.1, "PBEsol": -5.9, "LDA": -6.5}, "energy_over_the_stress-free_cell_meV_per_formula_unit": {"r²SCAN+rVV10": 85.3, "PBEsol": 80.8, "LDA": 86.4}}, "what_explains_them_in_r²SCAN+rVV10": {"by_element": {"Ba": {"mean_bond_A": 2.842, "shortest_bond_A": 2.663, "coordination": 8.8, "largest_shift_A": 0.09, "mean_PBEsol_born_charge_along_a_b_c_e": [2.62, 2.62, 2.92]}, "Hf": {"mean_bond_A": 2.059, "shortest_bond_A": 2.035, "coordination": 5.9, "largest_shift_A": 0.0, "mean_PBEsol_born_charge_along_a_b_c_e": [5.84, 5.84, 4.89]}, "O": {"largest_shift_A": 0.01, "mean_PBEsol_born_charge_along_a_b_c_e": [-2.77, -2.77, -2.68]}}, "framework's_bonds": {"ideal": 24, "lost": 0, "new": 0}, "valence_edge": {"over_the_mean_potential_at_the_oxygen_cores_eV": 121.62, "elements'_shares": {"O": 0.93, "Ba": 0.05}}, "conduction_edge": {"over_the_mean_potential_at_the_oxygen_cores_eV": 125.34, "elements'_shares": {"Ba": 0.93, "O": 0.07}}}, "changes": {"from": "Ruddlesden–Popper Ba₂HfO₄, as a (001) film at 0% biaxial strain", "1000 over the static permittivity normal to the film": {"r²SCAN+rVV10": -6.3, "PBEsol": -6.5, "LDA": -7.2, "methods_agree_on_the_sign": "yes"}, "1000 over the mean static permittivity": {"r²SCAN+rVV10": 5.8, "PBEsol": 7.4, "LDA": 7.4, "methods_agree_on_the_sign": "yes"}, "the permittivity between fields of ±1 MV/cm normal to the film": {"r²SCAN+rVV10": 2.2, "PBEsol": 2.9, "LDA": 2.9, "methods_agree_on_the_sign": "yes"}, "the gap, in eV": {"r²SCAN+rVV10": -0.04, "PBEsol": -0.06, "LDA": -0.06, "HSE06": -0.09, "dielectric-dependent hybrid": -0.09, "methods_agree_on_the_sign": "yes"}}, "r²SCAN+rVV10_structure": {"cell_A": [[4.069, 4.069, 0.0], [4.069, -4.069, 0.0], [0.0, 0.0, -13.622]], "fractional_positions": {"Ba": "0.0000 0.5000 0.1487; 0.0000 0.5000 0.8513; 0.5000 0.0000 0.1487; 0.5000 0.0000 0.8513; 0.0000 0.0000 0.6487; 0.0000 0.0000 0.3513; 0.5000 0.5000 0.6487; 0.5000 0.5000 0.3513", "Hf": "0.0000 0.5000 0.5000; 0.5000 0.0000 0.5000; 0.0000 0.0000 0.0000; 0.5000 0.5000 0.0000", "O": "0.0000 0.5000 0.6558; 0.0000 0.5000 0.3442; 0.2500 0.2500 0.5000; 0.0000 0.0000 0.1558; 0.0000 0.0000 0.8442; 0.5000 0.0000 0.6558; 0.5000 0.0000 0.3442; 0.2500 0.2500 0.0000; 0.2500 0.7500 0.5000; 0.2500 0.7500 0.0000; 0.7500 0.2500 0.5000; 0.7500 0.7500 0.5000; 0.5000 0.5000 0.1558; 0.5000 0.5000 0.8442; 0.7500 0.7500 0.0000; 0.7500 0.2500 0.0000"}}, "run_times": ["a search with the learned potential PET-MAD, 2 runs (28 atoms): 59 to 84 s each on 16 vCPUs (AMD EPYC, Intel Xeon).", "PBEsol relaxation in VASP, 4 runs (28 atoms): 271 to 800 s each on 16 vCPUs (AMD EPYC, Intel Xeon).", "PBEsol forces on displaced atoms in VASP, 2 runs (28 atoms): 766 to 1,099 s each on 16 vCPUs (AMD EPYC).", "r²SCAN+rVV10 relaxation in VASP, 3 runs (28 atoms): 1,173 to 1,277 s each on 16 vCPUs (AMD EPYC, Intel Xeon).", "PBEsol permittivity and Born charges by perturbation theory in VASP, 3 runs (28 atoms): 949 to 1,215 s each on 16 vCPUs (AMD EPYC).", "r²SCAN+rVV10 forces on displaced atoms in VASP, 4 runs (28 atoms): 692 to 1,016 s each on 16 vCPUs (AMD EPYC, Intel Xeon).", "r²SCAN+rVV10 relaxation under constant forces in VASP (28 atoms): 851 s on 16 vCPUs (AMD EPYC).", "r²SCAN+rVV10 levels on a fine mesh in VASP (28 atoms): 437 s on 16 vCPUs (AMD EPYC).", "PBEsol relaxation under constant forces in VASP (28 atoms): 210 s on 16 vCPUs (Intel Xeon).", "PBEsol levels on a fine mesh in VASP, 3 runs (28 atoms): 182 to 313 s each on 16 vCPUs (AMD EPYC, Intel Xeon).", "LDA relaxation in VASP, 2 runs (28 atoms): 318 to 1,229 s each on 16 vCPUs (AMD EPYC).", "LDA forces on displaced atoms in VASP, 2 runs (28 atoms): 491 to 562 s each on 16 vCPUs (AMD EPYC, Intel Xeon).", "LDA permittivity and Born charges by perturbation theory in VASP (28 atoms): 748 s on 16 vCPUs (AMD EPYC).", "LDA relaxation under constant forces in VASP (28 atoms): 169 s on 16 vCPUs (AMD EPYC).", "LDA levels on a fine mesh in VASP (28 atoms): 290 s on 16 vCPUs (AMD EPYC).", "HSE06 single point in VASP, 2 runs (28 atoms): 1,074 to 1,321 s each on 32 vCPUs (AMD EPYC).", "dielectric-dependent hybrid single point in VASP (28 atoms): 984 s on 32 vCPUs (Intel Xeon)."]}